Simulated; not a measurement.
{"formula": "Y3In2Al", "space_group": "Cmmm", "property": "Bader charges", "method": {"name": "r²SCAN, with Bader's analysis of the density", "program": "our DFT code", "known_error": "In our tests on over 100 crystals, our DFT code's and VASP's mean charges of an element differed by 0.01 e in the median, and by about 0.3 e at most, in perchlorates, where our DFT code's match a calculation with all the electrons."}, "notes": ["A Bader charge is not an oxidation state: in a salt it's usually smaller, and in an alloy it also counts how the atoms share the space.", "Our own script averages the atoms' charges, and gives any maximum of the density on a bond between two like atoms of a non-metal or metalloid to those atoms.", "Electrons between the atoms, as in an electride, count as an atom's unless the density has a maximum there."], "structure": {"cell": {"a": 5.269, "b": 15.778, "c": 3.677}, "sites": [["Y", "2a", 0, 0, 0], ["Y", "4i", 0, 0.3387, 0], ["In", "4j", 0, 0.1694, 0.5], ["Al", "2c", 0.5, 0, 0.5]], "relaxed_in": "r²SCAN", "starting_structure": "a calculated one from the Alexandria database"}, "values": {"mean_charges_e": {"Y": 1.38, "In": -1.34, "Al": -1.44}, "mean_basin_volumes_Å3": {"Y": 18.3, "In": 33.2, "Al": 31.4}}, "ground_state": {"method": "r²SCAN", "program": "our DFT code", "energy_above_hull_meV_per_atom": 61, "magnetic_order": "none"}, "run_times": {"this_property": ["Our DFT code, r²SCAN single point with Bader charges (6 atoms, 560 k-points): 23 s on 4 vCPUs (Intel Xeon)."]}}